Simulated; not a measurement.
{"formula": "Nb2InC", "space_group": "R-3m", "property": "plasma frequency and Fermi velocity", "method": {"name": "r²SCAN", "program": "The DFT code and BoltzTraP2 26.3.1", "known_error": "In our tests on 28 metals, its plasma frequencies missed the measured ones by 13% in the median and were mostly too high, most of all in the magnets Fe and FeSn, at 1.7 and 2.6 times the measured."}, "notes": ["BoltzTraP2 interpolated the bands from 1008 irreducible k-points. The sums over the Fermi surface are at 300 K, without spin–orbit coupling. The plasma frequency is Drude's, unscreened. All electrons are taken to have one mean free path λ, which isn't calculated. Correlations that make electrons heavier are left out."], "caution": "The crystal's structure or ground state is in some doubt; see the notes after the results.", "structure": {"cell": {"a": 3.189, "c": 21.741}, "sites": [["Nb", "6c", 0, 0, 0.2208], ["In", "3a", 0, 0, 0], ["C", "3b", 0, 0, 0.5]], "relaxed_in": "r²SCAN", "starting_structure": "a calculated one from the Alexandria database"}, "values": {"plasma_frequency_eV": 4.48, "rms_fermi_velocity_1e5_m_per_s": 5.22, "resistivity_times_mean_free_path_1e-16_ohm_m2": 13.7, "lowest_plasma_frequency_eV": 4.42, "highest_plasma_frequency_eV": 4.6, "resistivity_times_mean_free_path_along_best_axis_1e-16_ohm_m2": 13.0, "resistivity_times_mean_free_path_along_worst_axis_1e-16_ohm_m2": 14.0}, "ground_state": {"method": "r²SCAN", "program": "dft", "energy_above_hull_meV_per_atom": 56, "magnetic_order": "none"}, "notes_on_the_results": {"notes": ["The plasma frequency is 4.42 eV in the ab plane and 4.60 along c, with a root mean square of 4.48. On their own k-mesh, these sums have 0.45 states per eV and atom at the Fermi level.", "The resistivity times λ is 14.0 × 10⁻¹⁶ Ω m² in the ab plane and 13.0 along c, with a harmonic mean of 13.7.", "The remaining notes are on the crystal's structure and ground state.", "The crystal lies 56 meV per atom above another structure of this formula, one from the Materials Project in space group P6_3/mmc."]}, "run_times": {"this_property": ["r²SCAN single point with band energies, 4 runs (4 atoms, 784 k-points): from 12 s (bands at 144 k-points) to 20 s (bands at 320 k-points) on 4 vCPUs (Intel Xeon), summing to 62 s.", "r²SCAN single point with band energies (4 atoms, 784 k-points, bands at 1,008 k-points): 11 s on 16 vCPUs (Intel Xeon).", "BoltzTraP2, band interpolation and Boltzmann transport, 3 runs (4 atoms, 3 bands): from 6 s (144 irreducible k-points) to 12 s (1,008 irreducible k-points) on 4 vCPUs (AMD EPYC), summing to 24 s.", "Together these used 8.7 vCPU-minutes."]}}